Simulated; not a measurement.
{"formula": "TaVW", "space_group": "Imma", "property": "surface energy and work function", "of": {"face": "(1 0 1)", "terminations": ["Ta, with V at 0.52 Å beneath it as cut", "VW2, with Ta at 1.57 Å beneath it as cut"]}, "method": {"name": "r²SCAN on a slab", "program": "dft", "known_error": "In our r²SCAN tests, work functions were 0.2 eV too low on average and up to 0.7 (37 faces of 16 crystals), and five elements' mean surface energies within 21% of measurement; compounds' are untested."}, "notes": ["The surface stress is rough: in our test on one face of a metal, it went from 0.8 to 1.9 N/m with the mesh and the thickness.", "The cut breaks 26.0 Ta–W (3.01 to 3.02 Å), 13.0 Ta–V (3.01 to 3.04 Å), 8.7 V–W (2.57 Å), 4.3 Ta–Ta (3.13 Å) and 4.3 V–V (2.55 Å) bonds per nm², for the two new faces together.", "The slab's two sides differ, so its energy and stress are their means, and any pair of numbers is in the order of the terminations.", "The slab is bare and stoichiometric. A learned potential (PET-OMat) chose its cut and starting positions, from which r²SCAN relaxed it, with its middle held. A reconstruction may have been missed, and no other thickness was tried.", "The values leave out spin–orbit coupling."], "values": {"mean_surface_energy_J_per_m2": 3.59, "work_function_eV": [4.07, 5.05], "mean_tensile_surface_stress_averaged_over_directions_N_per_m": 3.3, "outer_atoms_move_out_from_slab_middle_A": [{"Ta": -0.24}, {"V": -0.08, "W": -0.08}]}, "structure": {"cell": {"a": 5.106, "b": 5.2, "c": 7.267}, "sites": [["Ta", "4e", 0, 0.25, 0.6249], ["V", "4c", 0.25, 0.25, 0.25], ["W", "4a", 0, 0, 0]], "relaxed_in": "r²SCAN", "starting_structure": "a calculated one, made by putting other elements into a structure from the Materials Project or the Crystallography Open Database and relaxing it with the learned potential PET-OMat", "slab": {"atoms": 24, "thickness_A": 16.7, "surface_cell": {"a": 5.15, "b": 5.15, "gamma": 119.3}}}, "ground_state": {"method": "r²SCAN", "program": "dft", "energy_above_hull_meV_per_atom": 12, "magnetic_order": "none"}, "notes_on_the_results": {"notes": ["Another cut of this face gives 3.6 J/m², as the mean of its two sides."]}, "run_times": {"this_property": ["The learned potential PET-OMat, first guess at the structure, which DFT may not use (6 atoms): 7 s on 4 vCPUs (Intel Xeon).", "The learned potential PET-OMat, screening and relaxations of candidate slabs, 4 runs (at most 112 atoms): from 42 s (1 face) to 2.4 min (12 faces) on 16 vCPUs, summing to 4.5 min.", "r²SCAN relaxation in a fixed cell, 2 runs (24 atoms, cell with vacuum, 6 steps): 2.1 min (49 k-points) and 4.0 min (56 k-points) on 4 vCPUs (Intel Xeon).", "r²SCAN relaxation in a fixed cell (48 atoms, 32 k-points, cell with vacuum, 7 steps): 2.8 min on 16 vCPUs (Intel Xeon).", "r²SCAN single point, 7 runs: from 52 s (6 atoms, 1,936 k-points) to 3.6 min (48 atoms, 66 k-points, cell with vacuum) on 4 vCPUs, summing to 12 min.", "r²SCAN relaxation in a fixed cell, 2 runs (cell with vacuum): 43 s (24 atoms, 64 k-points, 5 steps) and 4.0 min (48 atoms, 35 k-points, 7 steps) on 16 vCPUs (AMD EPYC).", "r²SCAN single point, 3 runs: from 46 s (12 atoms, 1,232 k-points) to 2.5 min (48 atoms, 77 k-points, cell with vacuum) on 16 vCPUs (AMD EPYC), summing to 4.1 min.", "Together these used 5.5 vCPU-hours.", "These runs were for 5 cuts of its faces together."]}}